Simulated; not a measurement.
{"formula": "Sn2GeTe3", "space_group": "P-3m1", "property": "relaxed structure and formation energy", "method": {"name": "r²SCAN+rVV10", "program": "our DFT code", "known_error": "On compounds with a large volume per atom in our tests, it missed measured formation enthalpies by 0.06 eV per atom and volumes by 1.7% on average. Its competing phases and elements may have used any of our builds. Put on one zero, their energies agreed within 0.13 meV per atom in nine of ten, but about one magnetic run in fifty ended in another state."}, "notes": ["A learned potential took the relaxation's first steps, and DFT finished it. No distortion of lower symmetry was looked for, except any that an order of spins or orbitals brings, so the crystal may be unstable against one.", "The values with spin–orbit coupling rest on a further run, with no atom moved. All the others leave it out. In our tests on six compounds, our DFT code and VASP differed by 0.01 eV per atom on average in the coupling's effect on the formation energy.", "The hull is built from a list of measured and predicted phases of these elements, in the same method. Most of those were relaxed by a learned potential and then loosely by DFT, which in a few left the potential's cell as it was.", "A label such as Te1 counts that element's sites, in the structure's order.", "The formation energy is relative to grey Sn, diamond Ge and trigonal Te.", "The relaxed crystal is itself among the listed phases, one from the Materials Project.", "Its two gaps alone don't show whether spin–orbit coupling has inverted the bands."], "caution": "Some of these results are doubtful; see the notes after them.", "structure": {"cell": {"a": 4.376, "c": 10.744}, "sites": [["Sn", "2d", "1/3", "2/3", 0.3258], ["Ge", "1a", 0, 0, 0], ["Te", "1b", 0, 0, 0.5], ["Te", "2d", "1/3", "2/3", 0.8475]], "relaxed_in": "r²SCAN+rVV10", "before_relaxation": {"source": "a calculated one from the Materials Project", "space_group": "P-3m1", "cell": {"a": 4.426, "c": 10.983}, "sites": [["Sn", "2d", "1/3", "2/3", 0.3271], ["Ge", "1a", 0, 0, 0], ["Te", "1b", 0, 0, 0.5], ["Te", "2d", "1/3", "2/3", 0.8481]]}}, "values": {"formation_energy_eV_per_atom": -0.19, "energy_above_hull_meV_per_atom": 21, "cohesive_energy_eV_per_atom": 3.27, "band_gap_eV": 0.11, "gap_is_direct": false, "least_direct_gap_eV": 0.13, "density_g_per_cm3": 6.46, "volume_Å3_per_atom": 29.7, "magnetic_order": "none", "formation_energy_with_spin_orbit_eV_per_atom": -0.18, "band_gap_with_spin_orbit_eV": 0.06, "least_direct_gap_with_spin_orbit_eV": 0.08, "dimensions_of_bonding": 3, "is_polar": false, "nearest_neighbours_Å": {"Ge–Te": 3.01, "Sn–Te": 3.14}, "neighbours": {"Sn": "6 Te at 3.14 Å [SnTe₆ octahedron]", "Ge": "6 Te at 3.01 Å [GeTe₆ octahedron, angles 87 to 93°]", "Te1": "6 Sn at 3.14 Å", "Te2": "3 Ge at 3.01 Å and 3 Sn at 3.14 Å"}, "lowest_mixture_of_other_formulas": [{"formula": "SnTe", "space_group": "Fm-3m", "share_of_atoms": 0.667, "formation_energy_eV_per_atom": -0.283, "structure_is_from": "the Materials Project"}, {"formula": "GeTe", "space_group": "R-3m", "share_of_atoms": 0.333, "formation_energy_eV_per_atom": -0.069, "structure_is_from": "Alexandria"}], "energy_above_that_mixture_meV_per_atom": 21}, "notes_on_the_results": {"notes": ["With a gap as narrow as this crystal's, r²SCAN+rVV10 can put the wrong valley lowest, as it does in Ge.", "Through its 6 Te, Sn shares edges with 9 Sn and 3 Ge, and corners with 3 Sn (Sn–Te–Sn 180°) and 3 Ge. Through its 6 Te, Ge shares edges with 6 Sn and 6 Ge, and corners with 6 Sn.", "Learned potentials relaxed some other structures of this formula and put them higher, and DFT didn't calculate them, so one may still be lower. The nearest is in space group Pm, and is estimated to lie about 10 meV per atom higher.", "No moments survive from a start with parallel spins.", "The band gap is indirect, from A to L. The least direct gap lies at A.", "In r²SCAN+rVV10, a gap as narrow as this crystal's is often half the real one, or less."]}, "run_times": {"relaxation_and_ground_state": ["Our DFT code, r²SCAN+rVV10 single point, 3 runs (6 atoms): from 6 s (72 k-points) to 9 s (243 k-points) on 4 vCPUs (AMD EPYC), summing to 24 s.", "Our DFT code, r²SCAN+rVV10 relaxation (6 atoms, 144 k-points, 5 steps): 12 s on 4 vCPUs (AMD EPYC).", "Our DFT code, r²SCAN+rVV10 single point with band energies, 3 runs (6 atoms, 144 k-points): from 6 s (bands at 3 k-points) to 11 s (bands at 71 k-points) on 4 vCPUs (AMD EPYC), summing to 26 s.", "Our DFT code, r²SCAN+rVV10+SOC single point with band energies (6 atoms, 72 k-points, bands at 8 k-points): 8 s on 4 vCPUs (AMD EPYC).", "Our DFT code, r²SCAN+rVV10+SOC single point with band energies (6 atoms, 72 k-points, with a search for the band edges over many further k-points): 8 s on 16 vCPUs (AMD EPYC).", "Together these used 6.8 vCPU-minutes."]}}